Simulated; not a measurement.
{"formula": "CrIrO4", "space_group": "I4_1md", "property": "magnetic ground state among collinear orders", "method": {"name": "r²SCAN+U (U = 1 eV on Cr)", "program": "The DFT code, and the DFT code for spin–orbit coupling, in r²SCAN's locally collinear form", "known_error": "On oxides and halides with a U in our tests, it told rightly whether a magnet has a net moment or is an antiferromagnet in 158 of 184, missed measured ordered moments by 0.3 μB on average, and gave an order to 10 of 11 that really have none. Its competing phases and elements may have used any of our builds. Put on one zero, their energies agreed within 0.13 meV per atom in nine of ten, but about one magnetic run in fifty ended in another state."}, "notes": ["The moments are spins alone, and a site's is that within a sphere whose radius is about 0.4 of its atom's shortest bond. That holds only a third to three quarters of a 4d or 5d ion's spin.", "A label such as O1 counts that element's sites, in the structure's order.", "The values with spin–orbit coupling rest on a further run, with no atom moved and the spins started along c. All the others leave it out.", "The magnetic orders were compared without spin–orbit coupling, which is strong on Ir, and can change which is lowest."], "caution": "Some of these results are doubtful; see the notes after them.", "values": {"magnetic_order": "antiferromagnetic", "kind_of_order_is_decided_in_this_method": true, "net_moment_μB_per_formula_unit": 0.0, "site_moments_μB": {"Cr": [2.19, -2.19], "Ir": [0.33, -0.33, 0.12, -0.12], "O1": [0.14, -0.14, 0.07, -0.07], "O2": [0.04, -0.04]}, "with_spin_orbit": {"sizes_of_spin_moments_μB": {"Cr": 2.19, "Ir": {"from": 0.14, "to": 0.28}}}, "without_it_on_the_same_k_points": {"sizes_of_spin_moments_μB": {"Cr": 2.19, "Ir": {"from": 0.11, "to": 0.34}}}, "list_of_orders": [{"order": "spins opposed in 1/4 of the Cr–Cr pairs at 3.52 Å, half at 5.42 Å and 1/4 at 5.56 Å", "energy_meV_per_magnetic_atom": -8.6}, {"order": "the ground state's order (spins opposed in 1/4 of the Cr–Cr pairs at 3.52 Å, half at 5.42 Å and 3/4 at 5.56 Å)", "energy_meV_per_magnetic_atom": -6.7}, {"order": "spins opposed in half of the Cr–Cr pairs at 3.52 Å, half at 5.42 Å and half at 5.56 Å", "energy_meV_per_magnetic_atom": -1.7}, {"order": "parallel spins on Cr with Ir opposed", "energy_meV_per_magnetic_atom": 0}, {"order": "spins opposed in all of the Cr–Cr pairs at 3.52 Å, none at 5.42 Å and all at 5.56 Å", "energy_meV_per_magnetic_atom": 68}]}, "structure": {"cell": {"a": 6.331, "c": 6.099}, "sites": [["Cr", "4a", 0, 0, 0], ["Ir", "4a", 0, 0, 0.4921], ["O", "8b", 0, 0.1956, 0.2426], ["O", "8b", 0, 0.1952, 0.7468]], "relaxed_in": "r²SCAN+U (U = 1 eV on Cr)", "starting_structure": "a calculated one from the Alexandria database"}, "ground_state": {"method": "r²SCAN+U", "program": "The DFT code, and the DFT code for spin–orbit coupling, in r²SCAN's locally collinear form", "energy_above_hull_meV_per_atom": 0}, "notes_on_the_results": {"notes": ["By their coarse meshes of k-points, the list's energies can be several meV off.", "Spins are opposed in 1/4 of the Cr–Cr pairs at 3.51 Å. The spins form (101) layers 1.1 to 3.3 Å apart, two up and two down.", "No state is clearly lower than this one, of those found from 13 collinear starts. The list's distances and energies, per Cr, are from rougher runs with fewer k-points, on the structure relaxed from parallel spins. With the two compared states relaxed and with the full k-points, this state lies 18.2 meV per Cr below the state whose large Cr spins are parallel. The list leaves out further states, from +29 up.", "By our own fit to the orders' energies, the couplings compete. So a non-collinear order, which this search leaves out, may be lower.", "The electrons with a U may settle in several states, and this is the lowest that a search found in this cell.", "The crystal comes out as a metal with its U, which suits insulators: a U favours moments, and an order of charges or orbitals that would open a gap can be missed.", "That build's U acts on slightly different orbitals, and its runs started from the ground state's moments, but not from its filling of the orbitals. With the coupling, single spins ended up to 25° from their starting order and axis, so its changes include that. Of the runs with and without the coupling, the DFT code warned, as it usually does for a metal with a U, that a state with another order of spins, orbitals or charges may be lower and have a gap.", "With spin–orbit coupling, Ir's spin density can point many ways within each atom, and r²SCAN has no unique form for that. The run with it takes the locally collinear form, which follows the spin's direction at each point. The gap and Ir's spin can depend strongly on that choice, and on the code. The projected form, which is the DFT code's default and takes only the spin along one axis, tends to give narrower gaps, and the multicollinear form wider ones. None is known to be the most accurate.", "The integral of the spin density's size, whatever its direction, is 3.39 μB per formula unit with the coupling and 3.47 without it."]}}